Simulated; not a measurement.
{"formula": "Cu2GaAlO4", "space_group": "P-3m1", "property": "vacancy", "of": {"defect": "Cu vacancy", "charge": 0}, "method": {"name": "r²SCAN supercell, relaxed in a fixed cell", "program": "dft", "known_error": "In 25 pure metals the vacancy's energy was 0.3 eV from the measured one on average and up to 1.1 eV off, and five vacancies other than O's in compounds with a gap were 0.2 to 1.1 eV too low; no alloy or metallic compound was checked, and of magnetic compounds only two oxides, whose O vacancies were 0.3 and 0.9 eV too high."}, "notes": ["It is in a supercell of 96 atoms that repeats every 10.1 Å.", "In the compound the chemical potential of Cu is at most its element's, and wherever it is lower, the vacancy costs less by as much.", "Only the neutral defect was calculated, though in a crystal with a gap a charged one may cost less.", "The remaining notes are on the crystal's structure and ground state.", "r²SCAN binds monovalent Cu in oxides too weakly against divalent Cu and the metal, by about 0.1 eV for each Cu atom in our test against measurement. So it makes Cu₂O unstable against CuO and Cu, though the real one is stable.", "r²SCAN puts Cu's and Ag's filled d levels too high, so such a compound's gap is typically 0.8 to 1.5 eV too narrow, and can close."], "caution": "Some of these results are doubtful; see the notes after them.", "structure": {"cell": {"a": 2.905, "c": 11.375}, "sites": [["Cu", "2d", "1/3", "2/3", 0.2534], ["Ga", "1a", 0, 0, 0], ["Al", "1b", 0, 0, 0.5], ["O", "2d", "1/3", "2/3", 0.0905], ["O", "2d", "1/3", "2/3", 0.4167]], "relaxed_in": "r²SCAN", "starting_structure": "a calculated one from the Open Quantum Materials Database"}, "values": {"formation_energy_with_its_atom_put_in_its_element_eV": 1.07, "the_same_with_no_atom_moved_eV": 1.45, "element_as": "fcc Cu (space group Fm-3m)", "change_of_net_moment_muB": 1.0}, "ground_state": {"method": "r²SCAN", "program": "dft", "energy_above_hull_meV_per_atom": 10, "magnetic_order": "none"}, "notes_on_the_results": {"notes": ["Relaxing moves the nearest atoms: 2 O by 0.04 Å outwards on average.", "The crystal's gap in r²SCAN is 1.72 eV, and the vacancy leaves 1.0 empty states about 0.1 eV above the valence band.", "Many real oxides, nitrides and halides trap a hole on one or two anions beside a cation's vacancy, and a functional without exact exchange tends to spread it. So such a vacancy's empty levels may lie much deeper in the gap, and nothing here shows that it is a shallow acceptor.", "A learned potential (PET-OMat) gave DFT its first guess, and found no other low minimum by pushing the atoms around this vacancy."]}, "run_times": {"this_property": ["The learned potential PET-OMat, relaxations of a supercell with a vacancy (95 atoms, 1 defect position): 4.6 min on 16 vCPUs (AMD EPYC).", "r²SCAN relaxation in a fixed cell, 3 runs (2×2×2 k-mesh): from 26 s (95 atoms, 5 steps) to 33 s (95 atoms, spin-polarised, 2 steps) on 16 vCPUs (AMD EPYC), summing to 88 s.", "r²SCAN single point, 4 runs (95 atoms, spin-polarised): from 27 s (2×2×2 k-mesh) to 88 s (3×3×3 k-mesh) on 16 vCPUs (AMD EPYC), summing to 3.0 min.", "r²SCAN single point, 2 runs (8 atoms): 4 s (324 k-points) and 7 s (96 k-points) on 4 vCPUs (Intel Xeon 6975P-C).", "Together these used 2.4 vCPU-hours.", "Its runs, timed or not, include those on the perfect crystal, but not any shared ones behind its element's energy."]}}